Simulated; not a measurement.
{"material": "amorphous SiO₂/largely crystalline HfO₂ with an oxide layer of 75% P and 25% In", "family": "dipole layers between amorphous silica and largely crystalline hafnia", "design": {"dopant": "P", "codopant": "In", "share": 25}, "added_cations_1e14_per_cm2": {"In": 1.81, "P": 5.44}, "method": "Learned potentials made this structure. NEP89 quenched the two films, and PET-MAD relaxed them, and then, with every mass set to 25 u, melted the middle of the stack at 5000 K, held it at 3200 K for 4.5 ps, cooled it to 1400 K in 9 ps and then to 100 K, and relaxed it. r²SCAN at 500 eV (PAW, Γ point, dipole correction) then relaxed it for up to 12 steps, towards 0.12 eV/Å. Atoms tagged 0 stayed where the potentials put them, and those tagged 2 moved as one body. The undoped stacks' and crystalline oxides' values were calculated beforehand in the DFT code, with the same PAW files. A threshold shift is the vacuum step of a blank, which is the same stack with a layer of HfO₂, less this stack's. In trials with P alone, no chain of bonds joined the silica to the hafnia in 3 of 16 cells. The shift of such a cell is that of two separate faces with the oxide between them, and not of a bonded gate stack.", "check_against_measurements": "This method missed its check: for six elements, differences between mean shifts were 0.32 V off, where 0.25 was allowed and predicting no change gives 0.44. That supports a large change's direction, and not its size. The other quantities are unchecked. No measured shift was compared for In. No measured shift was compared for P.", "limits": "There is no silicon channel, gate metal or fixed charge, and the layer was put at the interface by hand. The potentials have no explicit long-range electrostatics. PET-MAD's energies favour large dipoles more than r²SCAN's do, so it probably exaggerates differences between layers. The slab's free faces can set its gap. The melt's height is fixed by an assumed volume for each oxide, which the added thickness mostly repeats.", "note": "This is one small glass. Its step scatters from glass to glass by 0.6 to 1.2 V, depending on the layer, so only the mean of many is a prediction. A state's shares are as the DFT code divides it among the atoms, and another division would give other shares.", "zero_of_the_shifts": "The blank only adds HfO₂ to HfO₂, which should shift nothing, yet its vacuum step lies 0.26 ± 0.05 V from that of the stack with no layer, for an unknown cause. So the zero of these shifts is unsure by about that much, and those from the blank were mostly more negative than the measured ones.", "threshold_shift_of_all_cells_V": {"mean": -0.354, "standard_error": 0.098, "cells": 124, "mean_from_the_stack_with_no_layer": -0.081}, "r2SCAN": {"vacuum_step_hafnia_less_silica_eV": -0.378, "slab_gap_eV": 2.866, "highest_filled_state_shares": {"Si": 0.0, "O": 0.96, "Hf": 0.04, "P": 0.0, "In": 0.0}, "lowest_empty_state_shares": {"Si": 0.06, "O": 0.52, "Hf": 0.03, "P": 0.01, "In": 0.39}, "threshold_shift_V": -1.018, "largest_force_left_eV_per_angstrom": 0.103, "dopants": {"In": {"effective_coordination_number": 3.91, "oxygen_bond_angstrom": 2.074, "share_of_its_oxygens_on_Si": 0.12, "share_of_its_oxygens_on_Hf": 0.62}, "P": {"effective_coordination_number": 3.81, "oxygen_bond_angstrom": 1.532, "share_of_its_oxygens_on_Si": 0.05, "share_of_its_oxygens_on_Hf": 0.62}}, "Si_O_Si_bridges": 47, "oxygens_on_one_Si": 2, "O_O_bonds": 0}, "structure_from_the_learned_potentials": {"cell_angstrom": [10.5, 10.5, 30.0], "elements": "Si O O Si O O O O O O O O O O Si O O O O Si O Si O Si O O O Si O O Si O Si Si O O O O O Si O O Si Si Si Si Si O O O O O O Si Si O O O Si Si Si Si O O O O O O Si Si O O O O Hf O O Hf Hf O O Hf O O O O O Hf Hf O O Hf Hf O O Hf O O O O O Hf O O O Hf Hf Hf O O Hf O O O Hf O O O O O O O O Hf O Hf Hf Hf Hf O O O O O O O O Hf Hf Hf Hf O O O O P O O O O O P O P P O O O O O O O O P O In O P O In", "tags": "10011111001101001000000010101101100110010001010000011001001111001111100122122122222111111222112121112121222112121222112211221121211122121222111111111111111111111111111111", "positions_angstrom": [[5.769, 5.559, 9.941], [6.033, 1.217, 6.338], [3.886, 8.082, 8.654], [2.321, 4.23, 12.983], [1.23, 1.054, 11.951], [10.344, 6.629, 11.728], [10.188, 0.445, 9.864], [6.42, 4.112, 10.336], [4.447, 2.524, 8.064], [1.002, 2.716, 5.301], [3.02, 2.794, 12.677], [7.459, 1.983, 11.187], [8.086, 0.843, 8.023], [1.275, 7.806, 9.651], [3.244, 1.565, 8.594], [6.092, 9.52, 7.87], [1.111, 4.328, 11.912], [9.304, 9.105, 8.072], [6.905, 5.936, 6.066], [1.547, 9.244, 5.904], [5.449, 5.414, 8.316], [9.769, 4.477, 8.533], [0.288, 3.91, 7.433], [2.596, 6.413, 6.028], [6.426, 10.247, 12.439], [10.462, 9.365, 5.625], [7.864, 9.998, 10.256], [6.982, 0.121, 7.04], [3.412, 5.46, 12.95], [4.323, 5.973, 10.645], [2.14, 1.703, 5.916], [8.865, 4.352, 11.597], [3.723, 6.726, 11.959], [4.805, 9.402, 8.841], [7.857, 9.764, 5.972], [8.785, 3.357, 9.242], [2.35, 7.52, 11.884], [8.753, 5.523, 7.843], [1.642, 5.239, 5.43], [2.786, 1.455, 11.76], [5.622, 3.816, 6.165], [9.032, 7.354, 6.009], [8.516, 5.862, 6.279], [7.67, 0.419, 11.597], [4.952, 2.414, 6.514], [10.476, 0.179, 11.473], [9.152, 8.893, 6.437], [4.192, 6.049, 6.008], [2.104, 0.169, 5.364], [2.278, 7.878, 5.322], [9.487, 4.816, 5.418], [2.974, 1.832, 10.174], [0.314, 9.132, 11.714], [5.515, 5.344, 6.681], [2.284, 7.912, 8.405], [5.196, 9.452, 10.372], [2.138, 6.531, 7.582], [2.01, 1.713, 7.552], [8.901, 10.352, 9.044], [0.909, 7.756, 11.215], [10.32, 5.062, 11.292], [7.872, 3.434, 10.595], [3.814, 0.082, 8.432], [1.738, 9.137, 7.508], [0.124, 5.122, 9.712], [9.119, 0.434, 12.34], [6.788, 6.572, 10.766], [3.776, 0.19, 12.185], [4.992, 9.619, 11.947], [0.465, 4.179, 5.843], [3.65, 2.209, 5.566], [4.766, 7.98, 12.466], [7.387, 10.062, 24.633], [2.14, 3.05, 24.65], [7.861, 7.85, 20.264], [2.14, 10.055, 24.638], [4.583, 6.547, 24.699], [5.026, 6.339, 19.496], [6.012, 3.051, 23.159], [9.827, 3.054, 24.696], [7.387, 3.058, 24.626], [0.767, 10.056, 23.166], [9.829, 6.558, 24.69], [0.803, 4.944, 19.034], [4.884, 8.759, 16.402], [2.854, 0.295, 17.339], [6.322, 2.938, 21.086], [7.383, 3.778, 17.465], [6.547, 7.183, 16.58], [2.139, 6.558, 24.649], [4.583, 3.045, 24.694], [0.769, 3.057, 23.175], [2.139, 5.006, 20.554], [9.261, 3.95, 18.038], [10.152, 4.805, 22.881], [0.017, 3.001, 19.394], [2.176, 8.303, 22.687], [3.56, 6.588, 20.837], [1.105, 3.302, 21.042], [4.137, 8.917, 19.761], [7.424, 8.305, 22.682], [9.813, 6.076, 18.184], [10.15, 8.307, 22.875], [3.813, 0.876, 19.562], [2.179, 4.808, 22.694], [8.682, 8.306, 24.264], [3.431, 1.298, 24.272], [10.201, 9.83, 19.214], [6.311, 4.789, 18.935], [7.425, 4.813, 22.677], [7.72, 1.426, 20.375], [4.582, 10.048, 24.697], [8.781, 6.003, 20.038], [9.828, 10.056, 24.689], [8.678, 1.306, 24.26], [7.422, 1.306, 22.675], [5.642, 10.326, 18.242], [6.382, 6.452, 21.068], [10.151, 1.309, 22.876], [4.896, 1.299, 22.875], [6.522, 7.683, 18.841], [8.078, 5.998, 17.146], [4.901, 4.802, 22.884], [3.431, 8.297, 24.272], [8.897, 3.144, 20.709], [7.459, 4.551, 20.669], [8.679, 4.805, 24.264], [2.239, 8.168, 20.55], [6.013, 10.051, 23.164], [9.584, 1.22, 19.312], [0.934, 9.731, 20.78], [7.212, 9.169, 16.658], [2.175, 1.31, 22.687], [4.899, 8.299, 22.881], [5.869, 5.042, 16.204], [7.389, 6.557, 24.643], [1.004, 6.635, 21.059], [0.77, 6.556, 23.172], [6.018, 6.552, 23.169], [3.434, 4.799, 24.277], [3.907, 4.506, 17.082], [1.764, 7.885, 18.627], [3.6, 4.76, 19.098], [9.401, 8.018, 18.788], [0.277, 5.808, 16.257], [1.515, 5.08, 15.796], [1.767, 2.031, 18.751], [7.167, 2.203, 18.619], [8.392, 9.824, 20.333], [5.886, 10.476, 20.706], [4.055, 2.512, 17.699], [4.902, 10.22, 19.581], [1.943, 9.198, 15.701], [5.887, 9.946, 16.628], [5.891, 3.981, 14.968], [1.284, 1.181, 15.452], [4.458, 3.5, 15.162], [6.863, 7.175, 14.642], [1.972, 3.94, 16.704], [0.409, 10.236, 17.378], [1.427, 4.505, 14.358], [7.037, 3.105, 15.521], [4.564, 6.564, 17.526], [1.489, 0.031, 16.32], [2.759, 6.033, 15.874], [2.978, 7.944, 16.951], [5.721, 0.655, 15.844], [3.09, 1.523, 18.276], [6.207, 4.568, 13.606], [6.748, 6.483, 12.812]]}, "structure_after_r2SCAN": {"cell_angstrom": [10.5, 10.5, 30.0], "elements": "Si O O Si O O O O O O O O O O Si O O O O Si O Si O Si O O O Si O O Si O Si Si O O O O O Si O O Si Si Si Si Si O O O O O O Si Si O O O Si Si Si Si O O O O O O Si Si O O O O Hf O O Hf Hf O O Hf O O O O O Hf Hf O O Hf Hf O O Hf O O O O O Hf O O O Hf Hf Hf O O Hf O O O Hf O O O O O O O O Hf O Hf Hf Hf Hf O O O O O O O O Hf Hf Hf Hf O O O O P O O O O O P O P P O O O O O O O O P O In O P O In", "tags": "10011111001101001000000010101101100110010001010000011001001111001111100122122122222111111222112121112121222112121222112211221121211122121222111111111111111111111111111111", "positions_angstrom": [[5.931, 5.645, 9.875], [6.033, 1.217, 6.338], [3.886, 8.082, 8.654], [2.58, 4.256, 12.821], [1.256, 1.117, 11.943], [10.404, 6.656, 11.716], [10.226, 0.407, 9.867], [6.514, 4.187, 10.353], [4.447, 2.524, 8.064], [1.002, 2.716, 5.301], [3.194, 2.797, 12.562], [7.552, 2.038, 11.234], [8.086, 0.843, 8.023], [1.315, 7.833, 9.678], [3.244, 1.565, 8.594], [6.092, 9.52, 7.87], [1.29, 4.401, 11.841], [9.304, 9.105, 8.072], [6.905, 5.936, 6.066], [1.547, 9.244, 5.904], [5.449, 5.414, 8.316], [9.769, 4.477, 8.533], [0.288, 3.91, 7.433], [2.596, 6.413, 6.028], [6.455, 10.328, 12.423], [10.462, 9.365, 5.625], [7.886, 10.043, 10.268], [6.982, 0.121, 7.04], [3.718, 5.414, 12.771], [4.558, 6.182, 10.581], [2.14, 1.703, 5.916], [8.986, 4.439, 11.573], [3.931, 6.8, 11.938], [4.805, 9.402, 8.841], [7.857, 9.764, 5.972], [8.84, 3.351, 9.273], [2.453, 7.428, 11.892], [8.753, 5.523, 7.843], [1.642, 5.239, 5.43], [2.828, 1.445, 11.739], [5.622, 3.816, 6.165], [9.032, 7.354, 6.009], [8.516, 5.862, 6.279], [7.722, 0.46, 11.618], [4.952, 2.414, 6.514], [10.538, 0.184, 11.482], [9.152, 8.893, 6.437], [4.192, 6.049, 6.008], [2.104, 0.169, 5.364], [2.278, 7.878, 5.322], [9.487, 4.816, 5.418], [2.954, 1.828, 10.151], [0.458, 9.158, 11.769], [5.515, 5.344, 6.681], [2.284, 7.912, 8.405], [5.23, 9.46, 10.361], [2.138, 6.531, 7.582], [2.01, 1.713, 7.552], [8.917, 10.357, 9.047], [1.027, 7.775, 11.257], [10.474, 5.094, 11.246], [7.938, 3.474, 10.626], [3.814, 0.082, 8.432], [1.738, 9.137, 7.508], [0.182, 5.15, 9.66], [9.178, 0.418, 12.341], [7.085, 6.644, 10.482], [3.794, 0.183, 12.142], [5.046, 9.65, 11.942], [0.465, 4.179, 5.843], [3.65, 2.209, 5.566], [4.842, 8.079, 12.495], [8.421, 10.095, 24.231], [3.173, 3.084, 24.249], [8.818, 7.941, 19.906], [3.174, 10.088, 24.236], [5.617, 6.581, 24.298], [6.009, 6.402, 19.103], [7.046, 3.084, 22.757], [10.861, 3.088, 24.295], [8.421, 3.091, 24.225], [1.801, 10.089, 22.765], [10.862, 6.591, 24.288], [1.739, 5.004, 18.703], [5.825, 8.828, 15.999], [3.817, 0.339, 16.873], [7.326, 2.982, 20.678], [8.329, 3.826, 17.063], [7.48, 7.231, 16.191], [3.173, 6.591, 24.247], [5.617, 3.079, 24.292], [1.803, 3.09, 22.774], [3.127, 5.045, 20.173], [10.18, 4.046, 17.703], [11.186, 4.839, 22.479], [0.99, 3.057, 19.017], [3.21, 8.336, 22.285], [4.546, 6.634, 20.438], [2.124, 3.317, 20.633], [5.146, 8.913, 19.321], [8.458, 8.338, 22.28], [10.718, 6.158, 17.899], [11.184, 8.34, 22.473], [4.754, 0.842, 19.134], [3.212, 4.841, 22.292], [9.716, 8.339, 23.862], [4.465, 1.331, 23.87], [11.193, 9.899, 18.818], [7.298, 4.85, 18.543], [8.459, 4.846, 22.276], [8.71, 1.473, 19.968], [5.616, 10.081, 24.295], [9.754, 6.102, 19.744], [10.862, 10.089, 24.288], [9.712, 1.339, 23.859], [8.456, 1.34, 22.273], [6.634, 10.373, 17.822], [7.353, 6.495, 20.67], [11.185, 1.342, 22.475], [5.93, 1.332, 22.474], [7.498, 7.743, 18.452], [9.016, 6.08, 16.761], [5.935, 4.835, 22.482], [4.465, 8.331, 23.871], [9.894, 3.184, 20.323], [8.451, 4.596, 20.271], [9.713, 4.839, 23.862], [3.232, 8.217, 20.16], [7.047, 10.085, 22.762], [10.544, 1.275, 18.867], [1.928, 9.784, 20.375], [8.166, 9.21, 16.208], [3.209, 1.344, 22.285], [5.933, 8.333, 22.48], [6.756, 5.047, 15.845], [8.423, 6.59, 24.241], [2.008, 6.688, 20.662], [1.804, 6.59, 22.77], [7.052, 6.585, 22.768], [4.468, 4.832, 23.875], [4.796, 4.542, 16.717], [2.735, 7.974, 18.243], [4.57, 4.809, 18.715], [10.342, 8.105, 18.438], [1.242, 6.086, 16.086], [2.333, 5.188, 15.587], [2.681, 1.978, 18.353], [8.138, 2.264, 18.211], [9.397, 9.903, 19.975], [6.861, 10.499, 20.279], [4.962, 2.56, 17.362], [5.888, 10.231, 19.15], [2.912, 9.208, 15.256], [6.847, 9.998, 16.201], [6.726, 3.972, 14.635], [2.219, 1.161, 14.967], [5.328, 3.439, 14.904], [7.691, 7.182, 14.229], [2.804, 4.04, 16.47], [1.376, 10.252, 16.937], [1.866, 4.545, 14.264], [7.956, 3.166, 15.08], [5.499, 6.618, 17.122], [2.444, 0.038, 15.873], [3.646, 6.028, 15.471], [3.923, 7.986, 16.556], [6.685, 0.716, 15.434], [4.02, 1.521, 17.876], [6.844, 4.574, 13.253], [7.538, 6.398, 12.447]]}, "run_times": ["melt and quench of 2 cells with the learned potential PET-MAD, 64 runs (170 atoms): 2,141 to 4,055 s each on 4 vCPUs (AMD EPYC, Intel Xeon).", "r²SCAN relaxation, 128 runs (170 atoms): 120 to 1,456 s each on 16 vCPUs (AMD EPYC, Intel Xeon).", "HSE06 single point, 4 runs (170 atoms): 403 to 1,291 s each on 16 vCPUs (AMD EPYC, Intel Xeon)."]}